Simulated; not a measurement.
{"material": "amorphous SiO₂/largely crystalline HfO₂ with an oxide layer of 75% Cs and 25% Ga", "family": "dipole layers between amorphous silica and largely crystalline hafnia", "design": {"dopant": "Ga", "codopant": "Cs", "share": 75}, "added_cations_1e14_per_cm2": {"Cs": 5.44, "Ga": 1.81}, "method": "Learned potentials made this structure. NEP89 quenched the two films, and PET-MAD relaxed them, and then, with every mass set to 25 u, melted the middle of the stack at 5000 K, held it at 3200 K for 4.5 ps, cooled it to 1400 K in 9 ps and then to 100 K, and relaxed it. r²SCAN at 500 eV (PAW, Γ point, dipole correction) then relaxed it for up to 12 steps, towards 0.12 eV/Å. Atoms tagged 0 stayed where the potentials put them, and those tagged 2 moved as one body. The undoped stacks' and crystalline oxides' values were calculated beforehand in the DFT code, with the same PAW files. A threshold shift is the vacuum step of a blank, which is the same stack with a layer of HfO₂, less this stack's.", "check_against_measurements": "This method missed its check: for six elements, differences between mean shifts were 0.32 V off, where 0.25 was allowed and predicting no change gives 0.44. That supports a large change's direction, and not its size. The other quantities are unchecked. No measured shift was compared for Cs. No measured shift was compared for Ga.", "limits": "There is no silicon channel, gate metal or fixed charge, and the layer was put at the interface by hand. The potentials have no explicit long-range electrostatics. PET-MAD's energies favour large dipoles more than r²SCAN's do, so it probably exaggerates differences between layers. The slab's free faces can set its gap. The melt's height is fixed by an assumed volume for each oxide, which the added thickness mostly repeats.", "note": "This is one small glass. Its step scatters from glass to glass by 0.6 to 1.2 V, depending on the layer, so only the mean of many is a prediction. A state's shares are as the DFT code divides it among the atoms, and another division would give other shares.", "zero_of_the_shifts": "The blank only adds HfO₂ to HfO₂, which should shift nothing, yet its vacuum step lies 0.26 ± 0.05 V from that of the stack with no layer, for an unknown cause. So the zero of these shifts is unsure by about that much, and those from the blank were mostly more negative than the measured ones.", "threshold_shift_of_all_cells_V": {"mean": -1.679, "standard_error": 0.126, "cells": 123, "mean_from_the_stack_with_no_layer": -1.419}, "r2SCAN": {"vacuum_step_hafnia_less_silica_eV": 0.321, "slab_gap_eV": 3.307, "highest_filled_state_shares": {"Si": 0.0, "O": 0.9, "Hf": 0.06, "Cs": 0.04, "Ga": 0.0}, "lowest_empty_state_shares": {"Si": 0.07, "O": 0.54, "Hf": 0.07, "Cs": 0.21, "Ga": 0.11}, "threshold_shift_V": -1.739, "largest_force_left_eV_per_angstrom": 0.108, "dopants": {"Cs": {"effective_coordination_number": 4.57, "oxygen_bond_angstrom": 3.032, "share_of_its_oxygens_on_Si": 0.45, "share_of_its_oxygens_on_Hf": 0.45}, "Ga": {"effective_coordination_number": 2.87, "oxygen_bond_angstrom": 1.772, "share_of_its_oxygens_on_Si": 0.0, "share_of_its_oxygens_on_Hf": 0.67}}, "Si_O_Si_bridges": 47, "oxygens_on_one_Si": 2, "O_O_bonds": 0}, "structure_from_the_learned_potentials": {"cell_angstrom": [10.5, 10.5, 30.0], "elements": "Si O O Si Si Si Si O O Si Si O Si O O O O O O Si O O Si O O O O Si O Si O Si O O O O O O Si O O O Si O Si O Si Si O Si O Si Si O O Si O O O O O O O Si O Si O O O O O O O O O Hf Hf Hf O O O Hf O Hf O Hf O Hf Hf Hf O O O Hf O O Hf Hf O O Hf Hf O O O Hf O O Hf O O Hf O O O O O Hf Hf O O Hf O O Hf O O Hf Hf O O O O O O O O O O O Hf O O O O Cs O Ga O O Cs Cs Cs Cs Cs O Ga O", "tags": "00011000001101010111011001100101111101110100111110001101111001001010101012121222221222212211211211212121112211121121212211221222211121121121112211111111111111", "positions_angstrom": [[0.76, 0.581, 5.893], [4.452, 4.374, 8.059], [8.65, 3.185, 6.782], [3.825, 3.581, 12.135], [10.091, 5.208, 10.247], [4.683, 7.5, 6.592], [5.706, 1.906, 5.986], [0.191, 9.733, 6.6], [2.17, 0.05, 5.24], [8.631, 1.666, 6.193], [6.154, 6.883, 10.535], [4.573, 6.872, 10.252], [9.533, 9.768, 7.742], [7.756, 4.755, 13.474], [4.379, 6.017, 5.98], [0.87, 4.474, 10.992], [1.183, 1.844, 6.818], [1.621, 0.55, 10.935], [9.011, 5.367, 11.424], [8.07, 1.373, 12.16], [5.341, 3.475, 5.721], [5.692, 10.125, 9.345], [6.797, 4.204, 12.257], [3.704, 10.429, 7.496], [3.813, 7.754, 7.948], [4.252, 10.149, 11.514], [0.028, 6.758, 9.919], [9.352, 4.511, 7.386], [2.787, 3.875, 6.082], [1.298, 5.147, 12.414], [4.206, 8.718, 5.602], [9.083, 5.683, 13.056], [10.271, 10.033, 9.174], [7.486, 2.87, 11.627], [0.071, 4.943, 13.472], [6.866, 0.34, 11.666], [7.197, 1.58, 5.443], [8.379, 1.334, 13.698], [3.228, 4.337, 9.136], [6.317, 8.345, 11.279], [8.646, 0.603, 7.435], [3.836, 4.021, 10.592], [1.56, 3.396, 7.03], [2.054, 3.38, 8.575], [3.3, 7.195, 9.338], [2.682, 4.46, 12.948], [0.946, 7.683, 10.893], [3.215, 0.853, 11.067], [2.253, 8.193, 10.063], [7.62, 7.162, 7.741], [9.89, 1.242, 5.2], [4.726, 0.668, 8.526], [5.8, 9.875, 10.96], [3.344, 2.027, 12.206], [8.622, 8.436, 7.738], [0.097, 10.446, 10.703], [7.115, 6.837, 9.244], [3.818, 1.398, 9.658], [5.288, 3.776, 12.816], [9.582, 4.357, 8.982], [0.354, 4.46, 6.751], [0.202, 8.996, 11.491], [4.675, 0.869, 5.266], [4.265, 4.461, 6.435], [9.459, 0.931, 11.298], [3.661, 10.243, 5.87], [2.53, 5.797, 9.141], [8.454, 5.859, 7.157], [1.48, 6.758, 12.154], [5.608, 1.663, 7.602], [6.422, 5.548, 11.395], [6.298, 7.531, 6.854], [2.261, 5.029, 20.976], [6.486, 1.53, 24.798], [10.035, 8.397, 20.931], [5.048, 1.529, 23.272], [6.001, 1.665, 19.323], [10.304, 5.025, 23.268], [6.161, 10.278, 22.985], [8.931, 5.023, 24.736], [3.635, 6.785, 22.793], [10.298, 1.529, 23.269], [9.91, 10.39, 19.182], [5.046, 8.53, 23.278], [3.633, 10.282, 22.79], [7.634, 10.278, 24.37], [8.893, 3.269, 22.785], [3.277, 6.808, 20.666], [7.636, 6.777, 24.37], [7.637, 3.274, 24.368], [3.951, 9.145, 16.072], [4.756, 8.518, 21.18], [3.675, 8.534, 24.75], [0.773, 4.951, 19.564], [7.719, 6.388, 16.356], [8.887, 6.779, 22.786], [3.254, 10.281, 20.604], [8.602, 10.358, 20.674], [1.234, 8.53, 24.797], [10.046, 5.032, 21.19], [2.384, 6.779, 24.375], [8.661, 3.225, 20.663], [6.17, 3.277, 22.977], [9.963, 1.554, 21.152], [2.241, 1.532, 20.678], [3.329, 3.256, 20.608], [0.92, 3.277, 22.977], [6.492, 5.025, 24.798], [0.751, 1.584, 18.97], [7.096, 10.222, 19.157], [4.707, 6.759, 19.19], [2.386, 3.277, 24.371], [7.466, 1.561, 20.814], [1.79, 6.739, 19.082], [0.913, 6.779, 22.984], [7.495, 5.027, 20.98], [0.911, 10.28, 22.984], [8.626, 6.748, 20.709], [2.382, 10.28, 24.374], [8.927, 8.529, 24.74], [7.193, 3.357, 19.061], [6.047, 8.51, 19.656], [3.677, 1.53, 24.746], [3.642, 3.276, 22.789], [6.026, 5.062, 19.612], [6.162, 6.78, 22.986], [1.24, 5.026, 24.797], [10.298, 8.53, 23.27], [5.053, 5.026, 23.273], [5.529, 1.279, 17.349], [4.736, 3.45, 19.161], [9.076, 7.165, 13.506], [8.883, 10.28, 22.783], [4.79, 5.064, 21.173], [4.761, 1.489, 20.976], [6.487, 8.528, 24.8], [0.573, 1.52, 17.102], [7.511, 8.526, 21.038], [1.234, 1.532, 24.799], [4.56, 9.954, 19.046], [0.703, 8.656, 19.224], [9.975, 3.309, 19.163], [3.68, 5.028, 24.742], [8.927, 1.524, 24.743], [7.204, 6.863, 19.133], [7.203, 3.533, 16.018], [1.937, 10.208, 18.923], [4.454, 10.347, 17.193], [1.996, 3.429, 18.996], [10.197, 8.229, 17.464], [6.543, 8.176, 14.397], [8.594, 0.116, 16.587], [0.766, 2.067, 14.38], [0.815, 8.561, 14.727], [3.492, 6.345, 16.631], [9.667, 6.185, 19.008], [8.886, 6.934, 17.498], [2.221, 8.543, 20.837]]}, "structure_after_r2SCAN": {"cell_angstrom": [10.5, 10.5, 30.0], "elements": "Si O O Si Si Si Si O O Si Si O Si O O O O O O Si O O Si O O O O Si O Si O Si O O O O O O Si O O O Si O Si O Si Si O Si O Si Si O O Si O O O O O O O Si O Si O O O O O O O O O Hf Hf Hf O O O Hf O Hf O Hf O Hf Hf Hf O O O Hf O O Hf Hf O O Hf Hf O O O Hf O O Hf O O Hf O O O O O Hf Hf O O Hf O O Hf O O Hf Hf O O O O O O O O O O O Hf O O O O Cs O Ga O O Cs Cs Cs Cs Cs O Ga O", "tags": "00011000001101010111011001100101111101110100111110001101111001001010101012121222221222212211211211212121112211121121212211221222211121121121112211111111111111", "positions_angstrom": [[0.76, 0.581, 5.893], [4.452, 4.374, 8.059], [8.65, 3.185, 6.782], [3.769, 3.526, 12.122], [10.074, 5.2, 10.265], [4.683, 7.5, 6.592], [5.706, 1.906, 5.986], [0.191, 9.733, 6.6], [2.17, 0.05, 5.24], [8.631, 1.666, 6.193], [6.156, 6.822, 10.525], [4.575, 6.789, 10.222], [9.533, 9.768, 7.742], [7.75, 4.504, 13.423], [4.379, 6.017, 5.98], [0.83, 4.435, 11.01], [1.183, 1.844, 6.818], [1.616, 0.488, 10.875], [9.006, 5.406, 11.444], [8.017, 1.336, 12.076], [5.341, 3.475, 5.721], [5.658, 10.074, 9.307], [6.77, 4.087, 12.195], [3.704, 10.429, 7.496], [3.813, 7.754, 7.948], [4.233, 10.1, 11.486], [0.041, 6.734, 9.909], [9.352, 4.511, 7.386], [2.787, 3.875, 6.082], [1.244, 5.102, 12.44], [4.206, 8.718, 5.602], [8.979, 5.58, 13.104], [10.255, 10.01, 9.169], [7.43, 2.8, 11.454], [0.019, 4.92, 13.503], [6.852, 0.29, 11.565], [7.197, 1.58, 5.443], [8.209, 1.357, 13.626], [3.222, 4.336, 9.134], [6.279, 8.286, 11.254], [8.646, 0.603, 7.435], [3.798, 4.005, 10.589], [1.56, 3.396, 7.03], [2.054, 3.38, 8.575], [3.299, 7.173, 9.336], [2.649, 4.425, 12.946], [0.946, 7.648, 10.912], [3.196, 0.806, 11.049], [2.267, 8.157, 10.094], [7.62, 7.162, 7.741], [9.89, 1.242, 5.2], [4.726, 0.668, 8.526], [5.775, 9.814, 10.927], [3.301, 1.977, 12.183], [8.622, 8.436, 7.738], [0.084, 10.406, 10.706], [7.119, 6.8, 9.233], [3.826, 1.391, 9.659], [5.25, 3.699, 12.772], [9.582, 4.357, 8.982], [0.354, 4.46, 6.751], [0.175, 8.953, 11.48], [4.675, 0.869, 5.266], [4.265, 4.461, 6.435], [9.445, 0.887, 11.293], [3.661, 10.243, 5.87], [2.514, 5.79, 9.103], [8.454, 5.859, 7.157], [1.444, 6.709, 12.168], [5.608, 1.663, 7.602], [6.416, 5.478, 11.38], [6.298, 7.531, 6.854], [0.819, 3.862, 20.784], [5.037, 0.374, 24.568], [8.602, 7.258, 20.738], [3.599, 0.373, 23.042], [4.621, 0.542, 19.111], [8.854, 3.868, 23.038], [4.711, 9.122, 22.755], [7.482, 3.867, 24.506], [2.185, 5.628, 22.563], [8.849, 0.372, 23.039], [8.524, 9.184, 18.944], [3.596, 7.374, 23.048], [2.183, 9.126, 22.56], [6.184, 9.121, 24.14], [7.443, 2.113, 22.555], [1.872, 5.646, 20.452], [6.187, 5.62, 24.14], [6.187, 2.118, 24.138], [3.069, 8.066, 15.795], [3.335, 7.392, 20.921], [2.226, 7.378, 24.52], [-0.628, 3.818, 19.37], [6.66, 5.496, 16.073], [7.437, 5.623, 22.556], [1.893, 9.155, 20.383], [7.192, 9.172, 20.429], [-0.215, 7.373, 24.567], [8.593, 3.891, 20.94], [0.934, 5.623, 24.145], [7.239, 2.089, 20.428], [4.72, 2.121, 22.747], [8.55, 0.4, 20.875], [0.824, 0.391, 20.483], [1.916, 2.111, 20.398], [-0.53, 2.12, 22.747], [5.042, 3.869, 24.568], [-0.657, 0.428, 18.852], [5.74, 9.02, 18.887], [3.26, 5.608, 18.948], [0.936, 2.12, 24.141], [6.06, 0.399, 20.558], [0.408, 5.583, 18.92], [-0.537, 5.622, 22.754], [6.062, 3.868, 20.774], [-0.539, 9.124, 22.754], [7.19, 5.597, 20.466], [0.932, 9.124, 24.144], [7.478, 7.372, 24.511], [5.804, 2.241, 18.835], [4.649, 7.341, 19.42], [2.227, 0.373, 24.516], [2.192, 2.119, 22.559], [4.606, 3.909, 19.402], [4.712, 5.623, 22.757], [-0.21, 3.87, 24.567], [8.848, 7.373, 23.04], [3.603, 3.87, 23.044], [4.403, 0.259, 17.069], [3.331, 2.251, 18.955], [8.758, 6.99, 13.695], [7.433, 9.123, 22.553], [3.335, 3.911, 20.936], [3.346, 0.329, 20.768], [5.038, 7.372, 24.57], [-0.766, 0.362, 16.955], [6.08, 7.363, 20.807], [-0.215, 0.376, 24.569], [3.226, 8.924, 18.783], [-0.629, 7.524, 19.092], [8.559, 2.188, 18.919], [2.231, 3.871, 24.512], [7.477, 0.367, 24.513], [5.743, 5.657, 18.953], [6.484, 2.624, 15.851], [0.578, 9.08, 18.745], [3.454, 9.268, 16.958], [0.585, 2.287, 18.776], [9.29, 7.129, 17.137], [5.32, 6.926, 14.149], [7.361, -1.052, 16.265], [0.086, 2.121, 15.074], [0.194, 8.72, 14.906], [1.874, 5.561, 16.406], [8.317, 5.172, 18.754], [7.936, 5.951, 17.107], [0.83, 7.411, 20.633]]}, "run_times": ["melt and quench of 2 cells with the learned potential PET-MAD, 64 runs (158 atoms): 3,193 to 6,081 s each on 4 vCPUs (AMD EPYC).", "r²SCAN relaxation, 125 runs (158 atoms): 126 to 1,366 s each on 16 vCPUs (AMD EPYC, Intel Xeon).", "HSE06 single point, 4 runs (158 atoms): 643 to 978 s each on 16 vCPUs (AMD EPYC, Intel Xeon)."]}